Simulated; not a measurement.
{"formula": "SrMg3SnN4", "space_group": "I4_1/a", "property": "spin–orbit splittings at the band edges", "method": {"name": "r²SCAN with spin–orbit coupling", "program": "dft", "known_error": "In our tests on 11 semiconductors with no atom heavier than tellurium, r²SCAN's split-off energies were typically 5% under the measured ones (in Carrier and Wei, arXiv:cond-mat/0403409), while its gaps are usually too narrow, and its spin splittings have had only one test against measurement (Sakano et al., arXiv:1205.3005)."}, "notes": ["The bands, and so the gap, were made self-consistent with spin–orbit coupling, with no atom moved.", "The crystal has an inversion, which with time reversal keeps every level twofold, so no band's spins are split.", "The remaining notes are on the crystal's structure and ground state.", "The gap in r²SCAN is typically 20 to 30% too narrow, by our tests."], "structure": {"origin_choice": 2, "cell": {"a": 12.107, "c": 13.835}, "sites": [["Sr", "16f", 0.245, 0.0002, 0.3125], ["Mg", "16f", 0.0209, 0.4069, 0.8137], ["Mg", "16f", 0.0238, 0.4076, 0.5609], ["Mg", "16f", 0.0241, 0.4117, 0.0642], ["Sn", "16f", 0.024, 0.4119, 0.3113], ["N", "16f", 0.0723, 0.0829, 0.4352], ["N", "16f", 0.0749, 0.0795, 0.1883], ["N", "16f", 0.0761, 0.0789, 0.6867], ["N", "16f", 0.0746, 0.0813, 0.9399]], "relaxed_in": "r²SCAN", "starting_structure": "a guess, made by putting other elements into another crystal's structure, and relaxing or resizing it with learned potentials"}, "values": {"r²SCAN_gap_without_the_coupling_eV": 1.96, "r²SCAN_gap_with_the_coupling_eV": 1.97, "valence_top_at": "Γ", "conduction_bottom_at": "Γ", "valence_spin_splitting_meV": 0, "valence_spin_splitting_coefficient_α_eV_Å": 0, "conduction_spin_splitting_meV": 0, "conduction_spin_splitting_coefficient_α_eV_Å": 0}, "ground_state": {"method": "r²SCAN", "program": "dft", "energy_above_hull_meV_per_atom": 0, "magnetic_order": "none"}, "notes_on_the_results": {"notes": ["Without the coupling, neither edge is a threefold level that lies clear of the other bands, so no split-off energy is given."]}, "run_times": {"this_property": ["r²SCAN+SOC single point with band energies (72 atoms, 2×2×2 k-mesh, with a search for the band edges over many further k-points): 86 s on 16 vCPUs (Intel Xeon)."]}}